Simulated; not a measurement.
{"formula": "Cu2SiS3", "space_group": "Cc", "property": "band gap under pressure", "method": {"name": "r²SCAN, from cells of slightly less and more volume with the shape and atoms relaxed, at 0 K", "program": "dft", "known_error": "In our tests of r²SCAN on nine mostly stiff crystals without moments, the gap's dE/d ln V was on average 1.0 eV from the measured one and its dE/dP 7 meV per GPa, though a soft crystal's error per GPa can be many times that."}, "notes": ["The remaining notes are on the crystal's structure and ground state.", "A crystal with this formula and space group has been made, but this one began from another, predicted structure, and needn't have the same arrangement of atoms.", "r²SCAN puts Cu's and Ag's filled d levels too high, so such a compound's gap is typically 0.6 to 1.1 eV too narrow, and can close."], "caution": "The crystal's structure or ground state is in some doubt; see the notes after the results.", "values": {"gap_slope_with_pressure_meV_per_GPa": 64.8, "gap_slope_with_log_volume_eV": -5.74, "least_direct_gap_slope_with_log_volume_eV": -5.74, "hydrostatic_bulk_modulus_GPa": 88.6}, "structure": {"cell": {"a": 6.308, "b": 11.103, "c": 6.289, "beta": 71.7}, "sites": [["Cu", "4a", -0.0003, 0.0874, -0.0027], ["Cu", "4a", 0, 0.2549, 0.5], ["Si", "4a", 0.0215, 0.4152, 0.9771], ["S", "4a", 0.3716, 0.4158, 0.8803], ["S", "4a", 0.3868, 0.0757, 0.8526], ["S", "4a", 0.3821, 0.2387, 0.3797]], "relaxed_in": "r²SCAN", "starting_structure": "a calculated one from the Open Quantum Materials Database"}, "ground_state": {"method": "r²SCAN", "program": "dft", "energy_above_hull_meV_per_atom": 6, "band_gap_eV": 1.61, "magnetic_order": "none"}, "notes_on_the_results": {"notes": ["With 2% less and more volume (steps of 0.02 in ln V), and the shape and atoms relaxed, the pressure changes by +1.86 and −1.68 GPa, which is a bulk modulus of 88.6 GPa. Each 1% of volume changes a by 0.34%, b by 0.32% and c by 0.34%, and the angles too.", "The r²SCAN gap changes by +117 meV when squeezed and by −113 meV when stretched, so dE/d ln V is −5.74 eV and dE/dP is 64.8 meV per GPa.", "The gap stays direct, so the least direct gap has nearly the same slope.", "The remaining notes are on the crystal's structure and ground state.", "The crystal's relaxation moved far from the starting structure."]}, "run_times": {"this_property": ["r²SCAN relaxation in a fixed cell, 7 runs (12 atoms, 192 k-points): from 15 s (2 steps) to 31 s (4 steps) on 16 vCPUs (AMD EPYC), summing to 2.7 min.", "r²SCAN single point with band energies, 3 runs (12 atoms, bands at 52 k-points): from 22 s (36 k-points) to 24 s (48 k-points) on 4 vCPUs (AMD EPYC), summing to 69 s.", "Together these used 47 vCPU-minutes."]}}